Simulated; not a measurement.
{"material": "amorphous Sn₇₅In₁₆Zn₉ oxide", "nominal_atomic_percent": {"In": 5.65, "O": 64.66, "Sn": 26.5, "Zn": 3.18}, "how_its_cells_were_made": "The learned potential PET-MAD-S 1.6 cooled 6 melts of about 100 atoms (starting temperature 3300 to 3800 K) at 73 to 83 K/ps, with its pressure corrected to DFT's, to 45% of their starting temperature, and then to 300 K in a few ps. VASP, in r²SCAN+rVV10 without spin, then relaxed each glass's atoms and volume at 0 K. Springs kept the hot anions from pairing. So fast a quench leaves more disorder than a real glass has, and the composition may really crystallise or unmix.", "cell": "Number 1 of 6. One cell's values scatter about the glass's.", "atoms_in_the_cell": {"In": 6, "O": 66, "Sn": 27, "Zn": 3}, "structure": {"method": "A learned potential's quench, last relaxed in r²SCAN+rVV10 by our DFT code.", "cubic_cell_side_angstrom": 10.794, "positions_angstrom": {"In": [[7.25, 10.58, 1.74], [4.47, 2.02, 6.46], [0.88, 2.68, 6.12], [2.71, 4.82, 4.02], [10.74, 9.32, 1.57], [9.83, 5.99, 0.56]], "O": [[1.2, 6.52, 0.07], [3.6, 8.31, 5.85], [1.16, 5.89, 5.23], [3.29, 0.21, 5.53], [6.17, 7.54, 4.88], [3.0, 6.88, 8.55], [7.92, 3.59, 3.92], [2.89, 4.42, 9.86], [9.12, 6.07, 2.56], [5.9, 1.13, 7.97], [10.58, 9.38, 8.63], [6.87, 4.33, 8.94], [9.08, 2.44, 9.53], [8.6, 7.71, 7.64], [7.46, 7.01, 9.68], [0.86, 2.04, 9.58], [4.34, 1.76, 3.06], [4.15, 3.51, 7.91], [1.7, 0.37, 1.97], [5.69, 5.25, 3.65], [5.14, 9.09, 9.42], [3.62, 5.33, 5.93], [9.98, 2.23, 2.17], [3.49, 0.81, 9.86], [7.33, 9.27, 0.12], [3.28, 6.84, 3.62], [5.07, 10.78, 0.99], [5.77, 9.48, 6.75], [1.78, 9.19, 0.26], [5.61, 3.41, 5.44], [2.5, 1.65, 7.35], [9.71, 5.73, 9.34], [9.35, 4.22, 7.44], [10.28, 3.53, 4.91], [1.29, 4.11, 7.73], [0.89, 9.21, 5.7], [5.41, 6.4, 7.7], [7.14, 1.08, 10.75], [2.34, 2.79, 1.11], [3.68, 4.79, 1.97], [0.05, 0.87, 7.23], [8.52, 9.65, 5.69], [2.59, 2.89, 4.81], [6.31, 3.21, 1.93], [7.74, 1.09, 3.26], [8.4, 1.68, 5.88], [10.28, 0.23, 0.22], [9.96, 8.07, 0.04], [8.18, 4.53, 0.66], [4.39, 8.18, 1.25], [5.18, 3.02, 10.36], [1.05, 5.03, 2.65], [2.58, 9.39, 8.25], [5.82, 0.73, 5.22], [0.15, 4.04, 0.24], [0.58, 7.16, 7.66], [9.42, 7.3, 4.95], [3.35, 9.8, 3.37], [8.87, 9.35, 2.62], [6.63, 6.8, 1.81], [8.26, 10.49, 8.49], [4.92, 6.08, 10.69], [0.7, 8.01, 3.01], [6.29, 9.51, 3.37], [7.48, 5.41, 6.23], [0.63, 1.03, 4.56]], "Sn": [[8.64, 8.67, 9.45], [4.7, 6.51, 2.35], [0.58, 1.87, 0.9], [4.37, 8.27, 7.73], [5.45, 0.39, 9.8], [1.36, 8.03, 9.43], [9.49, 1.88, 4.03], [4.91, 9.55, 4.86], [7.26, 0.19, 6.68], [10.47, 3.89, 9.04], [5.61, 5.66, 5.67], [6.22, 2.32, 3.83], [2.54, 1.08, 3.77], [7.86, 8.45, 4.14], [5.99, 7.76, 0.02], [2.84, 2.53, 9.17], [1.78, 10.58, 6.87], [4.89, 4.85, 9.17], [7.4, 4.9, 2.48], [1.99, 4.84, 0.82], [3.32, 9.91, 1.3], [10.08, 8.43, 6.55], [2.02, 5.89, 7.05], [8.08, 5.75, 8.11], [10.0, 0.66, 9.04], [10.71, 6.3, 3.74], [7.25, 3.05, 10.52]], "Zn": [[4.38, 2.87, 1.39], [8.42, 3.72, 5.87], [2.18, 8.32, 4.3]]}}, "density": {"method": "The volume that VASP's r²SCAN+rVV10 gave after the learned potential's quench.", "known_error": "It was 4% from the measured density (root mean square) in 45 oxide glasses and dense films.", "g_per_cm3": 6.8}, "thermal_conductivity": {"method": "Calculated by the harmonic theory of Allen and Feldman, in r²SCAN+rVV10 without spin, by our plane-wave PAW DFT code. That relaxed the cell's atoms again at its volume, to 0.003 eV/Å, and found its force constants by perturbation theory, at 500 eV and Γ. They were interpolated to 4×4×4 wavevectors. The long-ranged forces of the Born charges are left out in this cell, where the filled and empty levels at that k-point, which may be a defect's, lie within 0.5 eV, and the levels there are smeared by 0.05 eV. A mode's diffusivity sums its couplings to the others by the heat flux, and we gave that sum's delta function a Gaussian's standard deviation of 1.1 meV, which is four spacings of the lower half of the modes. The modes have Bose–Einstein statistics, and the structure is frozen at every temperature. Anharmonicity, the long free paths of sound waves, any electrons' heat and a film's interfaces are left out.", "known_error": "It usually reads low, and it failed its check on films. For about 55 bulk oxide glasses at room temperature, it gave a median 0.8 of the measured value, and 0.65 to 1.1 for eight in ten. About a quarter of those were measured as diffusivities, which we multiplied by our own heat capacities. For 19 oxide and nitride films the median was 0.8 too, but that range was 0.5 to 1.6, and it predicted the changes between one laboratory's films no better than assuming none. In–Zn and In–Ga–Zn oxides read 0.45 to 0.75, and no oxide of Hf or Zr could be checked. Other temperatures are nearly unchecked, and the cold values can be much lower still, as Si₃N₄'s was at 100 K.", "at_300_k_w_per_m_k": 0.842, "along_x_y_and_z_at_300_k_w_per_m_k": [0.829, 0.823, 0.875], "by_temperature_w_per_m_k": {"100 K": 0.455, "150 K": 0.61, "200 K": 0.717, "250 K": 0.791, "300 K": 0.842, "400 K": 0.905, "500 K": 0.939, "600 K": 0.958}}, "run_times": ["r²SCAN+rVV10 relaxation, perturbation theory and Allen–Feldman sums in our DFT code (102 atoms): 572 s on 16 vCPUs (AMD EPYC)."]}